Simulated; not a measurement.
{"formula": "Rb5CuO2Te", "space_group": "P4/mmm", "property": "lattice thermal conductivity", "of": {"temperature_K": 300}, "method": {"name": "the phonons' Boltzmann equation with three-phonon, four-phonon and isotope scattering, and wave-like tunnelling between branches, on forces from r²SCAN+rVV10", "program": "The DFT code, phono3py 4.13 and FourPhonon 1.3, with our own scripts for the force constants", "known_error": "In our test of r²SCAN near 300 K on 7 crystals with such strongly damped phonons, it was typically a factor of 1.4 from the measured value, and mostly too low."}, "notes": ["The crystal is taken as perfectly ordered, and any mixing of its elements on one kind of site, as in a solid solution, would usually lower the conductivity, and greatly if their masses differ widely.", "The conductivity is a mean over directions, for the perfect lattice as it is at 0 K, whether or not that survives to this temperature.", "The force constants were fitted to the forces in 86 randomly displaced supercells, with Born charges found by perturbation theory with r²SCAN.", "The strongest bonds set the cubic forces' share, which says little of a loosely held atom.", "The carriers' medians are weighted by the heat that each mode carries, and that of the free path needn't be the product of the other two. These medians follow whichever modes still carry the heat, so more scattering can raise them.", "Branches are counted from the lowest at each wavevector.", "The phonons' mesh has 1,183 wavevectors, and a listed mode's share of the heat is that of all its equivalent wavevectors together. The modes nearest Γ also stand for the longer waves that the mesh misses, so their shares, and those of the lowest frequencies, depend on the mesh. The four-phonon rates are sampled at random, so the lifetime and share of a mode that is scattered mostly that way can be far off.", "Tunnelling between branches is in the conductivity, and is left out of the shares of the heat and of the medians.", "An element's sites are numbered in the order in which the structure lists them.", "Wavevectors q are in the reciprocal axes of the conventional cell.", "The values leave out spin–orbit coupling.", "The remaining notes are on the crystal's structure and ground state.", "r²SCAN+rVV10 puts Cu's and Ag's filled d levels too high, so such a compound's gap is typically 0.6 to 1.1 eV too narrow, and can close."], "caution": "Some of these results are doubtful; see the notes after them.", "structure": {"cell": {"a": 5.614, "c": 9.153}, "sites": [["Rb", "1a", 0, 0, 0], ["Rb", "4i", 0, 0.5, 0.2701], ["Cu", "1b", 0, 0, 0.5], ["O", "2g", 0, 0, 0.3052], ["Te", "1c", 0.5, 0.5, 0]], "relaxed_in": "r²SCAN+rVV10", "starting_structure": "a calculated one from the Alexandria database"}, "values": {"conductivity_W_per_m_K": 1.1, "conductivity_by_axis_W_per_m_K": {"a": 1.1, "b": 1.1, "c": 0.94}, "isotopically_pure_conductivity_W_per_m_K": 1.1, "conductivity_in_100_nm_grains_W_per_m_K": 0.81, "conductivity_by_axis_within_one_100_nm_grain_W_per_m_K": {"a": 0.87, "b": 0.87, "c": 0.7}, "frequency_below_which_heat_is_carried_in_100_nm_grains_cm-1": {"50%": 37, "90%": 103}, "percent_of_heat_by_the_lowest_three_branches_in_100_nm_grains": 56, "lattice_thermal_diffusivity_mm2_per_s": 0.87, "isochoric_heat_capacity_MJ_per_m3_K": 1.21, "heat_carriers": {"median_free_path_nm": 16, "median_speed_km_per_s": 1.4, "median_lifetime_ps": 9.5, "percent_of_heat_capacity_that_carries_half_the_heat": 1.2}, "frequency_below_which_heat_is_carried_cm-1": {"50%": 27, "90%": 92}, "percent_of_heat_by_frequency_cm-1": {"0 to 20": 35, "20 to 40": 28, "40 to 60": 11, "60 to 80": 13, "80 to 100": 4, "100 to 120": 2, "120 to 140": 1, "over 140": 4}, "percent_of_heat_by_branch": {"1": 29, "2": 20, "3": 18, "4": 1, "5": 2, "6": 3, "7 to 27": 28}, "modes_that_carry_the_most_heat": [{"branch": 1, "at": "q = (1/13, 0, 0)", "equivalent_wavevectors": 4, "frequency_cm-1": 6, "speed_km_per_s": 1.4, "lifetime_ps": 290, "percent_of_heat": 4.8}, {"branch": 3, "at": "q = (1/13, 0, 1/7)", "equivalent_wavevectors": 8, "frequency_cm-1": 21, "speed_km_per_s": 2.8, "lifetime_ps": 21, "percent_of_heat": 2.8}, {"branch": 3, "at": "q = (1/13, 0, 0)", "equivalent_wavevectors": 4, "frequency_cm-1": 15, "speed_km_per_s": 3.2, "lifetime_ps": 29, "percent_of_heat": 2.7}, {"branch": 2, "at": "q = (0, 0, 1/7)", "equivalent_wavevectors": 2, "frequency_cm-1": 7, "speed_km_per_s": 1.3, "lifetime_ps": 280, "percent_of_heat": 2.7}, {"branch": 1, "at": "q = (0, 0, 1/7)", "equivalent_wavevectors": 2, "frequency_cm-1": 7, "speed_km_per_s": 1.3, "lifetime_ps": 280, "percent_of_heat": 2.7}, {"branch": 1, "at": "q = (1/13, 1/13, 0)", "equivalent_wavevectors": 4, "frequency_cm-1": 9, "speed_km_per_s": 1.4, "lifetime_ps": 150, "percent_of_heat": 2.4}, {"branch": 3, "at": "q = (1/13, 1/13, 1/7)", "equivalent_wavevectors": 8, "frequency_cm-1": 24, "speed_km_per_s": 2.6, "lifetime_ps": 20, "percent_of_heat": 2.1}, {"branch": 1, "at": "q = (1/13, 0, 1/7)", "equivalent_wavevectors": 8, "frequency_cm-1": 10, "speed_km_per_s": 1.4, "lifetime_ps": 56, "percent_of_heat": 1.9}], "heat_capacity_weighted_anharmonic_linewidth_percent_of_frequency": 5.3, "cubic_forces_at_classical_thermal_displacements_percent_of_harmonic": 27, "four_phonon_percent_of_heat_carrying_phonons_scattering": 18, "tunnelling_percent_of_conductivity": 11}, "ground_state": {"method": "r²SCAN+rVV10", "program": "dft", "energy_above_hull_meV_per_atom": 0, "magnetic_order": "none"}, "notes_on_the_results": {"notes": ["The conductivity would be 26% higher without four-phonon scattering, and 1% lower in the relaxation-time approximation.", "Our own correction for the longest sound waves, which phono3py's mesh samples poorly, gives 10% of the conductivity.", "The grains' walls are taken to scatter every phonon. The conductivity in grains includes 0.12 W/(m K) of tunnelling, which was calculated again with the walls' scattering added to the modes' widths. The values by axis within one grain include tunnelling.", "Tunnelling isn't calculated again for the mean values without four-phonon scattering and with one isotope of each element, but is held at 0.12 W/(m K).", "By the fitted force constants, the lowest optical mode at Γ is 48 cm⁻¹, moving the atoms mostly perpendicular to c, with 96% of its kinetic energy on Rb (96% on Rb2); and the lowest mode of the waves that double the cell, at Z, is 18 cm⁻¹, moving the atoms mostly perpendicular to c, with 69% of its kinetic energy on Rb (56% on Rb2 and 13% on Rb1) and 27% on Te. Under 40 cm⁻¹ the fit can be off by tens of cm⁻¹, and can hide a weak instability. A mode can be low because its atoms are heavy, so these shares needn't show which atom is held most loosely.", "At 300 K its phonons are strongly damped. Heat then also shifts their frequencies, which is left out, and can change the value by a third or more.", "A separate calculation of its harmonic spectrum, by frozen waves, found no imaginary mode at its own wavevectors."]}, "run_times": {"this_property": ["Drawing of randomly displaced supercells: 1 s on 4 vCPUs (AMD EPYC).", "r²SCAN+rVV10 single point, 82 runs: from 5 s (27 atoms, 2×2×2 k-mesh) to 37 s (45 atoms, 6 k-points) on 16 vCPUs, summing to 23 min.", "r²SCAN+rVV10 single point, 8 runs: from 25 s to 40 s (both of those: 36 atoms, 4 k-points) on 4 vCPUs (Intel Xeon), summing to 4.2 min.", "r²SCAN DFPT permittivity and Born charges with their ground state (9 atoms, 72 k-points, further k-points of its own for the field's response): 26 s on 16 vCPUs (Intel Xeon).", "phono3py and FourPhonon, phonon Boltzmann transport with three-phonon scattering and randomly sampled four-phonon processes, after a fit of force constants to given forces (9 atoms, 1,183 three-phonon q-points): 2.2 min on 16 vCPUs (Intel Xeon).", "Together these used 7.0 vCPU-hours."]}}